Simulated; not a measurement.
{"series": "The size of Sb on a site of Zn in crystals with a gap, at the charge +1", "what_changes": "the host", "about": "These values are gathered from the members' own records, and the series may have further members that aren't given here. A pair of members is compared in the methods that have both. The methods disagree on it if two put it in opposite orders, each by more than any stated margin, and it's otherwise too close to tell if one is within that margin. Signs are counted likewise. A percentage is null where the mean size is within the margin. Agreement between methods doesn't show that they're right.", "quantities": [{"quantity": "the relaxation volume with the Fermi level tied to the conduction band's edge, in Å³", "methods_and_checks": ["Plane-wave PAW DFT, from supercells' stresses, with each method on its own lattice. Against measurements, and as a share of their mean size, HSE06 missed the volumes of 12 dopants in Si, Ge, GaAs and diamond by 20% on average, the pressure shifts of 16 levels in Si, Ge, GaAs and InP by 19%, and the traceless dipoles of 6 defects in Si and diamond by 26%, with every clear sign right. Most of those levels' shifts are largely the band's own. No other host was checked, and so no oxide or nitride."], "members": [{"member": "wurtzite ZnO", "HSE06": 14.2, "DD-r²SCAN": 13.4, "r²SCAN": 13.7}, {"member": "zinc-blende ZnTe", "HSE06": 46.2, "DD-r²SCAN": 46.0, "r²SCAN": 45.8}], "agreement": {"margin": 0.7, "all methods": {"on_each_member's_sign": {"agree": 2, "disagree": 0}, "on_each_pair's_order": {"agree": 1, "disagree": 0}}, "DD-r²SCAN against HSE06": {"on_each_member's_sign": {"agree": 2, "disagree": 0}, "on_each_pair's_order": {"agree": 1, "disagree": 0}, "mean_difference": -0.5, "mean_absolute_difference_as_percent_of_the_mean_size": 1.7, "mean_absolute_difference_in_changes_between_members_as_percent_of_their_mean_size": 1.9}, "r²SCAN against HSE06": {"on_each_member's_sign": {"agree": 2, "disagree": 0}, "on_each_pair's_order": {"agree": 1, "disagree": 0}, "mean_difference": -0.45, "mean_absolute_difference_as_percent_of_the_mean_size": 1.5, "mean_absolute_difference_in_changes_between_members_as_percent_of_their_mean_size": 0.3}}}]}